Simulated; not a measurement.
{"formula": "LaCuSnS3", "space_group": "Cmcm", "property": "spin–orbit splittings at the band edges", "method": {"name": "r²SCAN with spin–orbit coupling", "program": "dft", "known_error": "In our tests on 11 semiconductors with no atom heavier than tellurium, r²SCAN's split-off energies were typically 5% under the measured ones (in Carrier and Wei, arXiv:cond-mat/0403409), while its gaps are usually too narrow, and its spin splittings have had only one test against measurement (Sakano et al., arXiv:1205.3005)."}, "notes": ["The bands, and so the gap, were made self-consistent with spin–orbit coupling, with no atom moved.", "The crystal has an inversion, which with time reversal keeps every level twofold, so no band's spins are split.", "Coordinates of k are in the reciprocal axes of the conventional cell.", "The remaining notes are on the crystal's structure and ground state.", "r²SCAN puts Cu's and Ag's filled d levels too high, so such a compound's gap is typically 0.6 to 1.1 eV too narrow, and can close."], "values": {"r²SCAN_gap_without_the_coupling_eV": 1.47, "r²SCAN_gap_with_the_coupling_eV": 1.46, "valence_top_at": "Γ", "conduction_bottom_at": "near k = (0, 0.75, 0)", "valence_spin_splitting_meV": 0, "valence_spin_splitting_coefficient_α_eV_Å": 0, "conduction_spin_splitting_meV": 0, "conduction_spin_splitting_coefficient_α_eV_Å": 0}, "structure": {"cell": {"a": 3.992, "b": 12.799, "c": 10.909}, "sites": [["La", "4a", 0, 0, 0], ["Cu", "4c", 0, 0.4721, 0.25], ["Sn", "4c", 0, 0.7604, 0.25], ["S", "4c", 0, 0.0769, 0.25], ["S", "8f", 0, 0.3564, 0.0862]], "relaxed_in": "r²SCAN", "starting_structure": "a calculated one from the Open Quantum Materials Database"}, "ground_state": {"method": "r²SCAN", "program": "dft", "energy_above_hull_meV_per_atom": 112, "magnetic_order": "none"}, "notes_on_the_results": {"notes": ["Without the coupling, neither edge is a threefold level that lies clear of the other bands, so no split-off energy is given."]}, "run_times": {"this_property": ["r²SCAN+SOC single point with band energies (12 atoms, 48 k-points, with a search for the band edges over many further k-points): 20 s on 16 vCPUs (Intel Xeon)."]}}